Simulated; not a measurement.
{"formula": "Nb6SI9", "space_group": "P-1", "property": "Bader charges", "method": {"name": "r²SCAN+rVV10, with Bader's analysis of the density", "program": "our DFT code", "known_error": "In our tests on over 100 crystals, our DFT code's and VASP's mean charges of an element differed by 0.01 e in the median, and by about 0.3 e at most, in perchlorates, where our DFT code's match a calculation with all the electrons."}, "notes": ["Sites are numbered by element in the order of the structure's list, and are given only where an element's atoms differ by 0.05 e or more.", "A Bader charge is not an oxidation state: in a salt it's usually smaller, and in an alloy it also counts how the atoms share the space.", "Our own script averages the atoms' charges, and gives any maximum of the density on a bond between two like atoms of a non-metal or metalloid to those atoms.", "The values leave out spin–orbit coupling.", "The remaining notes are on the crystal's structure and ground state.", "Without a U, the gap in r²SCAN+rVV10 of a compound with moments on an open d shell can be several times too narrow.", "r²SCAN+rVV10 can choose the wrong magnetic order, or give one to a crystal that really has none."], "structure": {"cell": {"a": 10.022, "b": 10.517, "c": 11.688, "alpha": 105.46, "beta": 104.46, "gamma": 112.39}, "sites": [["Nb", "2i", 0.0207, 0.3508, 0.4092], ["Nb", "2i", 0.1036, 0.4738, 0.6757], ["Nb", "2i", 0.2365, 0.6563, 0.527], ["Nb", "2i", 0.3163, 0.9856, 0.9271], ["Nb", "2i", 0.3902, 0.759, 0.9616], ["Nb", "2i", 0.4759, 0.0561, 0.1865], ["S", "2i", 0.2585, 0.745, 0.7495], ["I", "2i", -0.0024, 0.921, 0.7714], ["I", "2i", 0.1026, 0.8396, 0.4604], ["I", "2i", 0.1505, 0.5084, 0.2573], ["I", "2i", 0.1673, 0.8076, 0.058], ["I", "2i", 0.2445, 0.4425, 0.906], ["I", "2i", 0.3318, 0.4413, 0.5771], ["I", "2i", 0.361, 0.2495, 0.1183], ["I", "2i", 0.4224, 0.1579, 0.777], ["I", "2i", 0.4502, 0.14, 0.4309]], "relaxed_in": "r²SCAN+rVV10", "starting_structure": "a calculated one from the Materials Project"}, "values": {"mean_charges_e": {"Nb": 0.99, "S": -1.38, "I": -0.51}, "charges_of_unlike_sites_e": {"Nb1": 0.91, "Nb2": 1.03, "Nb3": 1.03, "Nb4": 0.91, "Nb5": 1.03, "Nb6": 1.04, "I1": -0.58, "I2": -0.48, "I3": -0.49, "I4": -0.48, "I5": -0.55, "I6": -0.48, "I7": -0.47, "I8": -0.48, "I9": -0.54}, "mean_basin_volumes_Å3": {"Nb": 15.7, "S": 19.1, "I": 43.4}}, "ground_state": {"method": "r²SCAN+rVV10", "program": "our DFT code", "energy_above_hull_meV_per_atom": 0, "magnetic_order": "ferrimagnetic"}, "notes_on_the_results": {"notes": ["The remaining notes are on the crystal's structure and ground state.", "Its opposed Nb moments are equal, as in an antiferromagnet, and it counts as ferrimagnetic only because no symmetry relates their sites."]}, "run_times": {"this_property": ["Our DFT code, r²SCAN+rVV10 single point with Bader charges (32 atoms, 48 k-points, spin-polarised): 5.0 min on 16 vCPUs (AMD EPYC)."]}}